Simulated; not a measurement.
{"formula": "KCuAsO4", "space_group": "I-4", "property": "magnetic ground state among collinear orders", "method": {"name": "r²SCAN+U (U = 3 eV on Cu)", "program": "dft", "known_error": "It can choose the wrong order, or give one to a crystal that really has none, and on three antiferromagnets of divalent Cu in our tests, r²SCAN with a U made the strongest coupling 1.3 to 1.9 times the measured one. Its competing phases and elements may have used any of our builds. Put on one zero, their energies agreed within 0.13 meV per atom in nine of ten, but about one magnetic run in fifty ended in another state."}, "notes": ["The moments are spins alone, and a site's is that within a sphere whose radius is about 0.4 of its atom's shortest bond.", "In our tests on ten oxides and oxychlorides of divalent Cu, the gap in r²SCAN with a U missed measured ones by 0.4 eV on average, and was from 1.0 too narrow to 0.4 too wide."], "caution": "Some of these results are doubtful; see the notes after them.", "values": {"magnetic_order": "ferromagnetic", "kind_of_order_is_decided_in_this_method": true, "net_moment_μB_per_formula_unit": 1.0, "magnetisation_T": 0.1, "site_moments_μB": {"Cu": 0.74, "O": 0.05}, "list_of_orders": [{"order": "parallel spins", "energy_meV_per_magnetic_atom": 0}, {"order": "spins opposed in half of the Cu–Cu pairs at 5.28 Å, all at 5.81 Å and none at 6.65 Å", "energy_meV_per_magnetic_atom": 1.2}, {"order": "spins opposed in half of the Cu–Cu pairs at 5.28 Å, all at 5.81 Å and all at 6.65 Å", "energy_meV_per_magnetic_atom": 1.2}, {"order": "spins opposed in half of the Cu–Cu pairs at 5.28 Å, half at 5.81 Å and all at 6.65 Å", "energy_meV_per_magnetic_atom": 1.2}, {"order": "spins opposed in all of the Cu–Cu pairs at 5.28 Å, none at 5.81 Å and none at 6.65 Å", "energy_meV_per_magnetic_atom": 2.5}]}, "structure": {"cell": {"a": 5.808, "c": 6.652}, "sites": [["K", "2a", 0, 0, 0], ["Cu", "2b", 0, 0, 0.5], ["As", "2c", 0, 0.5, 0.25], ["O", "8g", 0.1182, 0.2852, 0.388]], "relaxed_in": "r²SCAN+U (U = 3 eV on Cu)", "starting_structure": "a calculated one from the Alexandria database"}, "ground_state": {"method": "r²SCAN+U", "program": "dft", "energy_above_hull_meV_per_atom": 73}, "notes_on_the_results": {"notes": ["By their coarse meshes of k-points, the list's energies can be several meV off.", "The crystal lies 73 meV per atom above another structure of this formula, one from our own calculations in space group P-1.", "This is the lowest state found from seven collinear starts. The list's distances and energies, per Cu, are from rougher runs with fewer k-points, on the structure relaxed from parallel spins. With the full k-points, and relaxed only where that promised a gain, the best other state lies 1.2 meV per Cu higher. The list leaves out further states, from +1.2 up.", "The electrons with a U may settle in several states, and this is the lowest that a search found in this cell."]}}